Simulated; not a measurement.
{"formula": "FeNF2", "space_group": "C2/m", "property": "band gap and magnetic moments under pressure", "method": {"name": "r²SCAN+U+rVV10 (U = 2.5 eV on Fe), from cells of slightly less and more volume with the shape and atoms relaxed, at 0 K", "program": "dft", "known_error": "In our tests of r²SCAN on nine mostly stiff crystals without moments, the gap's dE/d ln V was on average 1.0 eV from the measured one and its dE/dP 7 meV per GPa, though a soft crystal's error per GPa can be many times that, and those tests say nothing of a magnet's slopes."}, "notes": ["Its molecules, chains or layers are only weakly bound to one another, so the modulus, and any slope per GPa, is rough.", "The remaining notes are on the crystal's structure and ground state.", "In our tests on five chlorides and bromides, the gap in r²SCAN with a U was up to 1.5 eV too narrow. We have tested no fluoride, whose gap may be several eV too narrow.", "r²SCAN+U+rVV10 can choose the wrong magnetic order, or give one to a crystal that really has none."], "caution": "Some of these results are doubtful; see the notes after them.", "values": {"gap_slope_with_pressure_meV_per_GPa": -40.6, "gap_slope_with_log_volume_eV": 0.46, "least_direct_gap_slope_with_log_volume_eV": 0.29, "log_moment_slope_with_log_volume": 0.0, "hydrostatic_bulk_modulus_GPa": 11.3}, "structure": {"cell": {"a": 14.122, "b": 3.335, "c": 5.456, "beta": 91.78}, "sites": [["Fe", "4i", 0.2478, 0, 0.2506], ["N", "4i", 0.0101, 0, 0.0976], ["F", "4i", 0.1842, 0, 0.5742], ["F", "4i", 0.3163, 0, 0.9323]], "relaxed_in": "r²SCAN+U+rVV10 (U = 2.5 eV on Fe)", "starting_structure": "a calculated one from the Alexandria database"}, "ground_state": {"method": "r²SCAN+U+rVV10", "program": "dft", "energy_above_hull_meV_per_atom": 99, "band_gap_eV": 3.34, "magnetic_order": "ferromagnetic", "kind_of_order_is_decided_in_this_method": false}, "notes_on_the_results": {"notes": ["With 2% less and more volume (steps of 0.02 in ln V), and the shape and atoms relaxed, in the same magnetic order, the pressure changes by +0.25 and −0.20 GPa, which is a bulk modulus of 11.3 GPa. Each 1% of volume changes a by 0.88%, b by 0.05% and c by 0.07%, and the angles too.", "The r²SCAN+U+rVV10 gap changes by −10 meV when squeezed and by +9 meV when stretched, so dE/d ln V is 0.46 eV and dE/dP is −40.6 meV per GPa.", "The least direct gap changes by −6 meV when squeezed and by +6 meV when stretched, so its dE/d ln V is 0.29 eV and its dE/dP is −25.4 meV per GPa.", "The integral of the spin density's size, which is 1.00 μB per atom, changes by 0.00% when squeezed and by 0.00% when stretched, so d ln m/d ln V is 0.00. The net moment doesn't change.", "A slope of under 1 eV in the volume is within the method's error, so even its sign is unsure.", "The remaining notes are on the crystal's structure and ground state.", "The crystal's relaxation moved far from the starting structure.", "The crystal's relaxation began in space group P-1 with 8 atoms in the primitive cell, and ended within 0.03 Å of the higher symmetry of space group C2/m.", "The magnetic order is undecided, since the lowest states are too close to rank with confidence."]}, "run_times": {"this_property": ["r²SCAN+U+rVV10 relaxation in a fixed cell, 11 runs (8 atoms, 330 k-points, spin-polarised): from 20 s (1 step) to 97 s (4 steps) on 16 vCPUs, summing to 8.8 min.", "r²SCAN+U+rVV10 single point with band energies, 3 runs (8 atoms, 330 k-points, bands at 101 k-points, spin-polarised): 20 to 29 s each on 16 vCPUs (AMD EPYC), summing to 77 s.", "Together these used 2.7 vCPU-hours."]}}